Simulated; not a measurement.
{"formula": "BaMnNpO5", "space_group": "C2/c", "property": "Mössbauer parameters", "of": {"nucleus": "237Np"}, "method": {"name": "r²SCAN", "program": "dft", "known_error": "In our tests its isomer shifts missed 6 measured ones by 6 mm/s on average, of a range of 92."}, "notes": ["The parameters are for atoms at rest. They are calculated with harder PAW data than usual. Velocities are for the γ ray of 59.54 keV. They are calculated without the U, on the structure and in the magnetic order that r²SCAN+U gave. The coupling is eQVzz, for the ground level's tabulated quadrupole moment Q of +3886 mb (Stone, IAEA, INDC(NDS)-0833, 2021).", "The isomer shift is against NpAl₂, from the density at the nucleus by a straight line that is fitted to the measured shifts of 6 sites. So few sites, of which only one is in a metal, make the known error itself unsure. The one of Np(VI) was missed by 16 mm/s when it was left out of the fit. We haven't compared this nucleus's calculated couplings with measured ones.", "Spin–orbit coupling is left out, which can move the gradients at and beside Np. In our tests it moved some heavy elements' by next to nothing, and Bi's in Bi₂Se₃ by over half.", "The gradients are those of the magnetic state, whose order, uneven filling of the orbitals or slight distortion can give a site a gradient or an asymmetry that the structure's symmetry forbids.", "The line was fitted to shifts from −57 to +35 mm/s, so one outside that range may be further off.", "The remaining notes are on the crystal's structure and ground state.", "The ground state's moments on neptunium are the spins alone, without the orbital moments that spin–orbit coupling brings. The real moments on neptunium, and their order, may be quite different, or they may vanish.", "In our tests on oxides, the gap in r²SCAN with a U missed measured ones by 0.5 eV on average, and was about as often too wide as too narrow.", "With spin–orbit coupling a gap in r²SCAN+U is usually too narrow, so it needn't be nearer the real one than the gap without.", "r²SCAN+U can choose the wrong magnetic order, or give one to a crystal that really has none."], "caution": "The crystal's structure or ground state is in some doubt; see the notes after the results.", "structure": {"cell": {"a": 7.332, "b": 9.916, "c": 8.077, "beta": 114.51}, "sites": [["Ba", "4e", 0, 0.3289, 0.25], ["Mn", "4e", 0, 0.6906, 0.25], ["Np", "4a", 0, 0, 0], ["O", "4e", 0, 0.063, 0.25], ["O", "8f", 0.0899, 0.195, 0.5903], ["O", "8f", 0.208, 0.4441, 0.9066]], "relaxed_in": "r²SCAN+U (U = 1.7 eV on Mn and 1 eV on Np)", "starting_structure": "a calculated one from the Alexandria database"}, "values": {"sites": {"Np": {"isomer_shift_mm_per_s": -58, "quadrupole_coupling_mm_per_s": null}}}, "ground_state": {"method": "r²SCAN+U", "program": "dft", "energy_above_hull_meV_per_atom": 85, "magnetic_order": "ferromagnetic"}, "notes_on_the_results": {"notes": ["At Np the calculation gives a quadrupole coupling eQVzz of −31.76 mm/s, from Vzz = −16.2 at 81° to its shortest bond (to O) and η = 0.66, with Vzz in 10²¹ V/m².", "No quadrupole coupling is given as a value, since the f shell may be partly filled, and this calculation can't be relied on for which of its orbitals are filled.", "No hyperfine field is given, since at Np it usually comes mostly from the 5f electrons' orbital moment, which needs spin–orbit coupling.", "The remaining notes are on the crystal's structure and ground state.", "The gap depends on the magnetic order: on the k-points of the final runs in r²SCAN+U, an order with opposed spins at +10.1 meV per Mn or Np atom has a gap about 0.5 eV wider than the given order's.", "The electrons with a U may settle in several states, and this is the lowest that a search found in this cell."]}, "run_times": {"this_property": ["r²SCAN single point (16 atoms, 45 k-points, spin-polarised): 58 s on 4 vCPUs (Intel Xeon).", "r²SCAN single point (16 atoms, 180 k-points, spin-polarised): 21 s on 16 vCPUs (AMD EPYC).", "r²SCAN single point with electric field gradients (16 atoms, 180 k-points, spin-polarised, 800 eV cutoff): 1.8 min on 16 vCPUs (Intel Xeon).", "Together these used 37 vCPU-minutes."]}}